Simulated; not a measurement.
{"series": "Adatoms on Ru(0001) with Ag in a quarter of its top layer", "what_changes": "the adatom", "about": "These values are gathered from the members' own records, and the series may have further members that aren't given here. A pair of members is compared in the methods that have both. The methods disagree on it if two put it in opposite orders, each by more than any stated margin, and it's otherwise too close to tell if one is within that margin. Signs are counted likewise. A percentage is null where the mean size is within the margin. Agreement between methods doesn't show that they're right.", "quantities": [{"quantity": "barrier for hopping, in the easiest direction, in eV", "methods_and_checks": ["Plane-wave PAW in the DFT code. Sites and paths were searched on a learned potential that was corrected to each member's first method, and were converged in every semilocal one, while any hybrid's values are single points. A barrier for hopping is the highest saddle on the lowest route that was found from the adatom's lowest site to a copy of it, less that site's energy. On flat faces, mostly of metals, r²SCAN+rVV10's barriers have a median error of 26% against 87 measurements, which misses our mark of 20%. No strained, capped, alloyed or partly covered metal was among them."], "members": [{"member": "Co", "note": "Its own record lists a doubt.", "PBEsol": 1.219, "r²SCAN+rVV10": 0.75, "RPBE": 1.02}, {"member": "Cu", "note": "Its own record lists a doubt.", "PBEsol": 0.484, "r²SCAN+rVV10": 0.457, "RPBE": 0.43}, {"member": "Mo", "note": "Its own record lists a doubt.", "PBEsol": 2.204, "r²SCAN+rVV10": 2.128, "RPBE": 2.108}, {"member": "Ru", "note": "Its own record lists a doubt.", "PBEsol": 1.982, "r²SCAN+rVV10": 1.667, "RPBE": 1.846}, {"member": "W", "note": "Its own record lists a doubt.", "PBEsol": 2.455, "r²SCAN+rVV10": 2.519, "RPBE": 2.257}], "agreement": {"margin": 0.02, "all methods": {"on_each_member's_sign": {"agree": 5, "disagree": 0}, "on_each_pair's_order": {"agree": 10, "disagree": 0}}, "r²SCAN+rVV10 against PBEsol": {"on_each_member's_sign": {"agree": 5, "disagree": 0}, "on_each_pair's_order": {"agree": 10, "disagree": 0}, "mean_difference": -0.165, "mean_absolute_difference_as_percent_of_the_mean_size": 11.4, "mean_absolute_difference_in_changes_between_members_as_percent_of_their_mean_size": 27.5}, "RPBE against PBEsol": {"on_each_member's_sign": {"agree": 5, "disagree": 0}, "on_each_pair's_order": {"agree": 10, "disagree": 0}, "mean_difference": -0.137, "mean_absolute_difference_as_percent_of_the_mean_size": 8.2, "mean_absolute_difference_in_changes_between_members_as_percent_of_their_mean_size": 8.0}}}, {"quantity": "adsorption energy, in eV", "methods_and_checks": ["Plane-wave PAW in the DFT code. Sites and paths were searched on a learned potential that was corrected to each member's first method, and were converged in every semilocal one, while any hybrid's values are single points. An adsorption energy is from the clean slab and the free atom, and is negative where the atom binds. Against 26 measured adsorption energies of metal atoms, nearly all on metals, r²SCAN+rVV10's median error is 26% (0.53 eV; always guessing the measured median gives 15%), and it binds too strongly in 21. That misses our mark of 10%."], "members": [{"member": "Co", "note": "Its own record lists a doubt.", "PBEsol": -5.008, "r²SCAN+rVV10": -4.135, "RPBE": -3.742}, {"member": "Cu", "note": "Its own record lists a doubt.", "PBEsol": -3.621, "r²SCAN+rVV10": -3.626, "RPBE": -2.808}, {"member": "Mo", "note": "Its own record lists a doubt.", "PBEsol": -6.428, "r²SCAN+rVV10": -5.357, "RPBE": -5.127}, {"member": "Ru", "note": "Its own record lists a doubt.", "PBEsol": -6.668, "r²SCAN+rVV10": -5.664, "RPBE": -5.205}, {"member": "W", "note": "Its own record lists a doubt.", "PBEsol": -7.989, "r²SCAN+rVV10": -7.152, "RPBE": -6.651}], "agreement": {"margin": 0.02, "all methods": {"on_each_member's_sign": {"agree": 5, "disagree": 0}, "on_each_pair's_order": {"agree": 10, "disagree": 0}}, "r²SCAN+rVV10 against PBEsol": {"on_each_member's_sign": {"agree": 5, "disagree": 0}, "on_each_pair's_order": {"agree": 10, "disagree": 0}, "mean_difference": 0.756, "mean_absolute_difference_as_percent_of_the_mean_size": 12.8, "mean_absolute_difference_in_changes_between_members_as_percent_of_their_mean_size": 22.3}, "RPBE against PBEsol": {"on_each_member's_sign": {"agree": 5, "disagree": 0}, "on_each_pair's_order": {"agree": 10, "disagree": 0}, "mean_difference": 1.24, "mean_absolute_difference_as_percent_of_the_mean_size": 20.8, "mean_absolute_difference_in_changes_between_members_as_percent_of_their_mean_size": 13.2}}}, {"quantity": "barrier for exchange with a surface atom, in eV", "methods_and_checks": ["Plane-wave PAW in the DFT code. Sites and paths were searched on a learned potential that was corrected to each member's first method, and were converged in every semilocal one, while any hybrid's values are single points. In an exchange the adatom takes a surface atom's place, and that atom becomes the adatom. On flat faces, mostly of metals, r²SCAN+rVV10's barriers have a median error of 26% against 87 measurements, which misses our mark of 20%. No strained, capped, alloyed or partly covered metal was among them."], "members": [{"member": "Mo", "note": "Its own record lists a doubt.", "PBEsol": 2.227, "r²SCAN+rVV10": 2.113, "RPBE": 1.74}, {"member": "Ru", "note": "Its own record lists a doubt.", "PBEsol": 2.21, "r²SCAN+rVV10": 2.046, "RPBE": 1.718}, {"member": "W", "note": "Its own record lists a doubt.", "PBEsol": 2.431, "r²SCAN+rVV10": 2.299, "RPBE": 1.943}], "agreement": {"margin": 0.02, "all methods": {"on_each_member's_sign": {"agree": 3, "disagree": 0}, "on_each_pair's_order": {"agree": 2, "disagree": 0, "too_close_to_tell": 1}}, "r²SCAN+rVV10 against PBEsol": {"on_each_member's_sign": {"agree": 3, "disagree": 0}, "on_each_pair's_order": {"agree": 2, "disagree": 0, "too_close_to_tell": 1}, "mean_difference": -0.137, "mean_absolute_difference_as_percent_of_the_mean_size": 6.0, "mean_absolute_difference_in_changes_between_members_as_percent_of_their_mean_size": 22.6}, "RPBE against PBEsol": {"on_each_member's_sign": {"agree": 3, "disagree": 0}, "on_each_pair's_order": {"agree": 2, "disagree": 0, "too_close_to_tell": 1}, "mean_difference": -0.489, "mean_absolute_difference_as_percent_of_the_mean_size": 21.4, "mean_absolute_difference_in_changes_between_members_as_percent_of_their_mean_size": 2.3}}}]}